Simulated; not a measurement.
{"formula": "ErCl3", "space_group": "C2/m", "property": "orbital make-up of the electronic states", "method": {"name": "r²SCAN+rVV10, with Löwdin's projections of the states", "program": "our DFT code", "known_error": "In our tests on 61 crystals, our DFT code and VASP agreed within 0.05 eV on a centre and 1 point on a share nine times in ten, but another choice of orbitals often changes a share by 10 to 60% of itself, and typically moves a centre by 0.1 eV, or by 0.3 for an early metal's d and 0.7 for a metal's p."}, "notes": ["Our DFT code projects the states on free atoms' orbitals, made orthogonal by Löwdin's method, and our own script averages over energy, so counts and shares are approximate.", "A shell's centre is the mean energy of the middle 80% of its filled states, over all its element's atoms, and its marks are the means around their 10% and 90% points. Its count includes its share of the bonds, so a formally empty shell has one too.", "Energies are from the valence-band top, and states are counted down to −17 eV. A shell may have gaps between its marks, so its centre is a mean and needn't be a level. Weight in a distant band can pull a mark far out, and the centre too.", "The shares of the highest filled and the lowest empty state are means over any states that are degenerate with them. Those within 0.3 eV can differ, since a flatter band nearby can outweigh that state.", "The rest of the states lies in shells that aren't named, such as most elements' outer s, or in no orbital, as between the atoms. Most metals' empty p shells aren't projected on, so their neighbours' counts and shares take in part of that weight.", "The d shell of Er is wide enough to take in part of the neighbours' states, so its weight in the filled states can be too high.", "The remaining notes are on the crystal's structure and ground state.", "A real form can lie above another if it is made at high pressure or temperature. DFT can also misrank two forms, as r²SCAN puts rutile above anatase, and hcp Co above bcc.", "Er is calculated as trivalent, with its 4f electrons held in the core, so their moment and levels are left out. Its PAW file is pslibrary's, regenerated with an added f projector that was set by agreement with VASP.", "The gap in r²SCAN+rVV10 is usually too narrow, but the 4f levels that are left out, above all Pr's and Tb's, can really lie inside a wide gap, and make the real one narrower still."], "values": {"filled_shells": {"Er 5d": {"electrons_per_atom": 1.7, "centre_eV": null, "lower_mark_eV": null, "upper_mark_eV": -0.9}, "Cl 3p": {"electrons_per_atom": 5.4, "centre_eV": -1.23, "lower_mark_eV": -2.3, "upper_mark_eV": -0.3}}, "shares_within_0.3_eV_of_the_valence_band_top_percent": {"Cl 3p": 98, "Er 5d": 1, "the rest": 1}, "shares_within_0.3_eV_of_the_conduction_band_bottom_percent": {"Er 5d": 81, "Cl 3p": 12, "the rest": 7}, "shares_of_the_highest_filled_state_percent": {"Cl 3p": 99, "the rest": 1}, "shares_of_the_lowest_empty_state_percent": {"Er 5d": 78, "Cl 3p": 13, "the rest": 9}}, "structure": {"cell": {"a": 6.743, "b": 11.64, "c": 6.32, "beta": 110.66}, "sites": [["Er", "4g", 0, 0.1663, 0], ["Cl", "4i", 0.2205, 0, 0.2508], ["Cl", "8j", 0.2414, 0.1779, 0.7561]], "relaxed_in": "r²SCAN+rVV10", "starting_structure": "a measured one from the Crystallography Open Database"}, "ground_state": {"method": "r²SCAN+rVV10", "program": "our DFT code", "energy_above_hull_meV_per_atom": 12, "magnetic_order_without_4f_moments": "none"}, "notes_on_the_results": {"notes": ["Part of Er 5d lies far down, among the s bands, which pull its lower mark down to −13.4 eV, and can pull its centre too, which comes out at −3.43 eV, so neither is given as a value.", "The remaining notes are on the crystal's structure and ground state.", "The crystal lies 12 meV per atom above another structure of this formula, one built by analogy with a form of DyCl₃, in space group Cmcm."]}, "run_times": {"this_property": ["Our DFT code, r²SCAN+rVV10 single point with density of states (8 atoms, 5×5×5 k-mesh, 10×10×10 k-mesh for the density of states): 22 s on 16 vCPUs (AMD EPYC)."]}}